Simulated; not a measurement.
{"formula": "TiTa2B4", "space_group": "Immm", "property": "optical response and colour of a metal", "method": {"name": "r²SCAN", "program": "dft", "known_error": "In our tests on 21 metals, its reflectance near 633 nm missed the measured one by 4 percentage points in the median, but by 19 to 28 in copper, TiN and AuAl₂, and in an earlier test by 38 in VN."}, "notes": ["The spectrum is that of independent particles, without local fields or spin–orbit coupling. The free electrons' damping isn't calculated, but taken as 0.1 eV. The transitions between bands are smeared by 0.1 eV, and their lifetimes, which would smooth peaks and dips, are left out.", "A reflectance is a flat surface's at normal incidence, and the colour is that of its mirror reflection in daylight. They and ε are means over polarisations. The film is free-standing and has that mean ε, and the sunlight is AM1.5G. The sphere is far smaller than the wavelength, and a value for a range is a mean over photon energy.", "The lowest plasmon is taken as the first energy at which ε₁ rises through zero with an ε₂ under 2, or under 5 if that zero is sharp. The strongest peak of energy loss can lie far higher. Over 8 eV ε₁ often grazes zero, so the plasmon can be many eV wide, and another zero could have counted. Its energy hasn't been tested against measurement."], "values": {"unscreened_plasma_energy_of_free_electrons_eV": 4.44, "least_unscreened_plasma_energy_over_polarisations_eV": 4.2, "polarisation_of_plasmon_and_onset": "along a", "lowest_plasmon_eV": 23.4, "interband_onset_eV": null, "reflectance_percent": {"450 nm": 46, "550 nm": 51, "633 nm": 52, "650 nm": 53}, "permittivity_at_633_nm": {"ε1": 2.1, "ε2": 21}, "interband_ε2": {"0.5 eV": 47, "0.75 eV": 39, "1 eV": 37, "1.25 eV": 31, "1.5 eV": 27, "2 eV": 20, "3 eV": 15, "5 eV": 10}, "colour_CIELAB": {"L*": 77, "a*": 0, "b*": 4, "C*": 4}, "sunlight_absorbed_by_an_opaque_piece_percent": 43, "daylight_through_a_10_nm_film_percent": 24, "width_of_hyperbolic_range_eV": 0.0, "absorption_of_a_small_sphere_in_water_um2_per_um3": {"400 to 700 nm": 13, "700 to 1350 nm": 4.9}, "mean_interband_ε2_from_800_to_2500_nm": 35}, "structure": {"cell": {"a": 3.098, "b": 3.272, "c": 13.928}, "sites": [["Ti", "2a", 0, 0, 0], ["Ta", "4j", 0.5, 0, 0.1846], ["B", "4i", 0, 0, 0.4376], ["B", "4j", 0.5, 0, 0.3694]], "relaxed_in": "r²SCAN", "starting_structure": "a calculated one from the Open Quantum Materials Database"}, "ground_state": {"method": "r²SCAN", "program": "dft", "energy_above_hull_meV_per_atom": 15, "magnetic_order": "none"}, "notes_on_the_results": {"notes": ["The free electrons' plasma energy is 4.44 eV (4.8 along a, 4.2 along b and 4.3 along c). The plasmon is given for light polarised along a, where the crystal conducts best. That polarisation's ε₁ first rises through zero at 1.85 eV, but with an ε₂ of 17 that is too damped to count as a plasmon. The lowest zero that is sharp, or has little loss, is the plasmon at 23.40 eV.", "For light polarised along a, the ε₂ of the transitions between bands is already over 1 at 0.3 eV, the lowest energy that is looked at, so no onset is given. A clear window, in which it stays under 1 just above the plasmon, is looked for only where the plasmon lies under 5 eV.", "At 633 nm, by axis, ε is 1.5 + 16i along a, 5.4 + 22i along b and −0.44 + 23i along c. Depending on the polarisation, it reflects 49% along a, 52% along b and 56% along c, a contrast of 8 points by the unrounded values.", "The absorption of a small sphere of it in water has no strong, clear peak between 0.5 and 5 eV, but rises to 47 μm² per μm³ by 5 eV. The sphere's plasmon needs ε₁ near −3.5 and a small ε₂.", "From 3.60 eV to 5.80 eV, ε₁ is negative for one polarisation and positive for another, and that is the widest of several such stretches. But to count as hyperbolic it has to be larger in size than ε₂ in both, and no such range is 0.05 eV wide. Within that stretch it comes nearest at 5.66 eV, where ε is −0.83 + 7.9i along a, 0.62 + 11i along b and 0.84 + 7.7i along c."]}, "run_times": {"this_property": ["r²SCAN single point with independent-particle optics (7 atoms, 784 k-points, 40 empty bands, k·p interpolation between the k-points): 28 min on 4 vCPUs (Intel Xeon Platinum 8488C)."]}}